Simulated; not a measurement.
{"formula": "Bi2TeSI2", "space_group": "Pm", "property": "Bader charges", "method": {"name": "r²SCAN+rVV10, with Bader's analysis of the density", "program": "our DFT code", "known_error": "In our tests on over 100 crystals, our DFT code's and VASP's mean charges of an element differed by 0.01 e in the median, and by about 0.3 e at most, in perchlorates, where our DFT code's match a calculation with all the electrons."}, "notes": ["Sites are numbered by element in the order of the structure's list, and are given only where an element's atoms differ by 0.05 e or more.", "A Bader charge is not an oxidation state: in a salt it's usually smaller, and in an alloy it also counts how the atoms share the space.", "Our own script averages the atoms' charges, and gives any maximum of the density on a bond between two like atoms of a non-metal or metalloid to those atoms.", "The values leave out spin–orbit coupling.", "The remaining notes are on the crystal's structure and ground state.", "Without spin–orbit coupling, the gap in r²SCAN+rVV10 of a compound of Pb, Bi or Po can be far wider than the real one, as it is in PbTe and Bi₂Te₃.", "With spin–orbit coupling a gap in r²SCAN+rVV10 is usually too narrow, so it needn't be nearer the real one than the gap without."], "structure": {"cell": {"a": 7.563, "b": 4.252, "c": 6.853, "beta": 90.43}, "sites": [["Bi", "1a", 0, 0, 0], ["Bi", "1b", 0.4404, 0.5, 0.0349], ["Te", "1a", 0.2915, 0, 0.3008], ["S", "1b", 0.1492, 0.5, 0.8062], ["I", "1a", 0.628, 0, 0.7397], ["I", "1b", 0.8126, 0.5, 0.2885]], "relaxed_in": "r²SCAN+rVV10", "starting_structure": "a calculated one from the Open Quantum Materials Database"}, "values": {"mean_charges_e": {"Bi": 1.09, "Te": -0.42, "S": -0.85, "I": -0.46}, "charges_of_unlike_sites_e": {"Bi1": 1.15, "Bi2": 1.03}, "mean_basin_volumes_Å3": {"Bi": 25.2, "Te": 43.7, "S": 33.9, "I": 46.0}}, "ground_state": {"method": "r²SCAN+rVV10", "program": "our DFT code", "energy_above_hull_meV_per_atom": 30, "magnetic_order": "none"}, "run_times": {"this_property": ["Our DFT code, r²SCAN+rVV10 single point with Bader charges (6 atoms, 168 k-points): 27 s on 4 vCPUs (Intel Xeon)."]}}